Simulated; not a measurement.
{"material": "Ba₀.₅Sr₀.₅Hf₀.₂₅Sn₀.₇₅O₃/KTaO₃ on KTaO₃(001)", "family": "junctions of perovskite oxides", "design": {"substrate": "KTaO3", "face": "001", "first": "Ba0.5Sr0.5Hf0.25Sn0.75O3", "second": "KTaO3"}, "junction": "Ba₀.₅Sr₀.₅Hf₀.₂₅Sn₀.₇₅O₃/KTaO₃ on KTaO₃(001)", "structure": "perovskite", "substrate": "KTaO₃", "face": "(001)", "method": {"program": "dft", "version": "0.2.0 for most permittivities and relaxations of superlattices", "settings": "PAW at 520 eV. Each layer is relaxed in r²SCAN as a strained bulk crystal. Its band edges are those of a dielectric-dependent hybrid, which is PBE0 with its share of exact exchange set once to the inverse of the layer's electronic permittivity in r²SCAN. r²SCAN adds the shifts from a finer k-mesh and from spin–orbit coupling. The potentials at the atoms of an r²SCAN superlattice line up the two layers, whose middles are held while the interfaces relax, and the barriers are the mean of its two interfaces'."}, "check_against_measurements": {"summary": "The barrier for holes was compared with five measured junctions (Schafranek et al., 2011; Treske et al., 2015; Baniecki et al., 2017; Kim et al., 2019; Hoffmann et al., 2026), which are too few for a verdict. Two of the five are photoemission values that their authors think 0.3 and 0.4 eV too small, and two more junctions were left out since laboratories disagree. Its mean error was 0.58 eV in a value, more than the measured values' mean size of 0.34 eV, and 0.43 eV in a change between two junctions, which beats predicting no change (0.73 eV) only through one of the five. Two barriers calculated as 1.1 eV were measured as 0.16 and 0.30 eV, and one calculated as −0.54 eV as 0.15 eV. HSE06, which hadn't been chosen beforehand, did better on the same five, with 0.37 eV in a value and 0.16 eV in a change. The barrier for electrons did worse than predicting no change, with a mean error of 1.2 eV on six junctions, whose values were derived from valence offsets and gaps, or from tunnelling fits that their authors call underestimates (Kim et al., 2017 and 2019; Cho et al., 2021). Alloys and the gaps are unchecked.", "properties": {"barrier for holes": {"bar": "missed, with too few cases, an error in a change of 0.43 eV, against a bar of 0.35 and 0.73 for predicting no change, and an error in a value of 0.58 eV, against a bar of 0.17", "least_change_taken_as_resolved": "0.75 eV"}}, "failed": {"barrier for electrons": "an error in a change of 0.83 eV, against a bar of 0.13 and 0.27 for predicting no change"}}, "warnings": "An alloy is one small ordered cell, the interfaces are undoped, and the atoms don't vibrate. Whether a layer could be grown, or would relax its strain, separate or take another structure, is untested. Each bulk layer keeps a centre of inversion, so a ferroelectric is calculated unpolarised. The superlattice's free planes can polarise. In five junctions with a titanate, barring their moves in the plane changed the r²SCAN line-up by up to 0.05 eV. Relaxed in the DFT code's r²SCAN, eleven alloys' lattice constants lay from 0.1% below to 0.8% above the interpolated ones, so an alloy's strains can be out by that much. Two B cations in equal amounts are in rock-salt order, whose gap may be far from a random alloy's. The layers share an AO plane at one interface and a BO₂ plane at the other, and the barriers are the mean of the two. Those planes leave no charge even where the cations' valences differ, so any electron gas is left out.", "definitions": "The barrier for electrons is the second layer's conduction edge less the first's, and that for holes is the first's valence edge less the second's. Of the four methods, the last is the result, and the only one that the check against measurements speaks of. The substrate only sets the lattice in the plane. Strain is positive under tension, against a lattice that in an alloy is interpolated linearly between calculated ones.", "barriers_from_the_first_layer_into_the_second_eV": {"r²SCAN": {"electrons": -1.023, "holes": 0.085}, "HSE06": {"electrons": -0.946, "holes": -0.0}, "dielectric-dependent hybrid": {"electrons": -1.048, "holes": -0.246}, "that hybrid with spin–orbit coupling": {"electrons": -1.199, "holes": -0.245}}, "calculated_alignment": "straddling (type I)", "layers": [{"material": "Ba₀.₅Sr₀.₅Hf₀.₂₅Sn₀.₇₅O₃", "is_an_ordered_model_of_an_alloy": true, "strains_along_the_cell_vectors_in_the_plane_percent": [-2.67, -2.67], "principal_strains_in_the_plane_percent": [-2.67, -2.67], "strain_along_the_growth_percent": 2.48, "mean_bonds_A": {"Hf–O": 2.058, "Sn–O": 2.046}, "mean_B_O_B_angles_degrees": {"in the plane": 161.0, "across the plane": 179.9}, "electronic_permittivity_r2scan": 4.07, "share_of_exact_exchange": 0.245, "orbitals_of_the_edges_r2scan": {"valence": {"O 2p": 0.982, "Ba 5p": 0.011}, "conduction": {"O 2s": 0.236, "O 2p": 0.171, "Hf 6s": 0.029, "Sn 5s": 0.464, "Ba 5s": 0.006, "Ba 6s": 0.045, "Sr 5s": 0.036}}, "gap_eV": {"r²SCAN": 3.564, "HSE06": 4.525, "dielectric-dependent hybrid": 5.216, "that hybrid with spin–orbit coupling": 5.22}, "structure_before_relaxing_A": {"symbols": ["O", "O", "O", "O", "O", "O", "O", "O", "O", "O", "O", "O", "Hf", "Sn", "Sn", "Sn", "Ba", "Sr", "Ba", "Sr"], "cell": [[5.643, 0.0, 0.0], [0.0, 5.643, 0.0], [0.0, 0.0, 8.334408]], "positions": [[1.269675, 1.551825, -0.20835], [4.091175, 1.269675, 0.20835], [1.551825, 4.373325, -0.20835], [4.373325, 4.091175, 0.20835], [0.282163, 0.0, 2.083602], [2.539337, 2.8215, 2.083602], [1.551825, 1.269675, 4.375554], [4.373325, 1.551825, 3.958854], [1.269675, 4.091175, 4.375554], [4.091175, 4.373325, 3.958854], [-0.282163, 0.0, 6.250806], [3.103663, 2.8215, 6.250806], [0.0, 0.0, 0.0], [2.8215, 2.8215, 0.0], [0.0, 0.0, 4.167204], [2.8215, 2.8215, 4.167204], [2.8215, 0.0, 2.083602], [0.0, 2.8215, 2.083602], [2.8215, 0.0, 6.250806], [0.0, 2.8215, 6.250806]]}, "structure_after_relaxing_A": {"symbols": ["O", "O", "O", "O", "O", "O", "O", "O", "O", "O", "O", "O", "Hf", "Sn", "Sn", "Sn", "Ba", "Sr", "Ba", "Sr"], "cell": [[5.643, 0.0, 0.0], [0.0, 5.643, 0.0], [1.5e-05, -0.00043, 8.403687]], "positions": [[1.160895, 1.677402, 8.402563], [4.008021, 1.200351, 0.000684], [1.634994, 4.44222, 8.403003], [4.48212, 3.965168, 0.001124], [0.000977, 2.5e-05, 2.106643], [2.819665, 2.821322, 2.111367], [1.618634, 1.202368, 4.202781], [4.491698, 1.669443, 4.200826], [1.151317, 3.973127, 4.202862], [4.024381, 4.440202, 4.200907], [5.642038, -0.000455, 6.297044], [2.823351, 2.821249, 6.29232], [0.0, 0.0, 0.0], [2.8215, 2.8215, 0.0], [8e-06, -0.000215, 4.201844], [2.821508, 2.821285, 4.201844], [2.821565, -9.4e-05, 2.111787], [0.000432, 2.821443, 2.116645], [2.821451, -0.000335, 6.2919], [-0.000417, 2.821127, 6.287042]]}}, {"material": "KTaO₃", "is_an_ordered_model_of_an_alloy": false, "strains_along_the_cell_vectors_in_the_plane_percent": [0.0, 0.0], "principal_strains_in_the_plane_percent": [0.0, 0.0], "strain_along_the_growth_percent": -0.0, "mean_bonds_A": {"Ta–O": 1.995}, "mean_B_O_B_angles_degrees": {"in the plane": 180.0, "across the plane": 180.0}, "electronic_permittivity_r2scan": 4.91, "share_of_exact_exchange": 0.204, "orbitals_of_the_edges_r2scan": {"valence": {"O 2p": 1.0}, "conduction": {"Ta 5d": 1.0}}, "gap_eV": {"r²SCAN": 2.626, "HSE06": 3.579, "dielectric-dependent hybrid": 3.922, "that hybrid with spin–orbit coupling": 3.775}, "structure_before_relaxing_A": {"symbols": ["O", "O", "O", "O", "O", "O", "O", "O", "O", "O", "O", "O", "Ta", "Ta", "Ta", "Ta", "K", "K", "K", "K"], "cell": [[5.643, 0.0, 0.0], [0.0, 5.643, 0.0], [0.0, 0.0, 7.98]], "positions": [[1.269675, 1.551825, -0.19951], [4.091175, 1.269675, 0.19951], [1.551825, 4.373325, -0.19951], [4.373325, 4.091175, 0.19951], [0.282136, 0.0, 1.995], [2.539364, 2.8215, 1.995], [1.269675, 1.551825, 4.18951], [4.091175, 1.269675, 3.79049], [1.551825, 4.373325, 4.18951], [4.373325, 4.091175, 3.79049], [-0.282136, 0.0, 5.985], [3.103636, 2.8215, 5.985], [0.0, 0.0, 0.0], [2.8215, 2.8215, 0.0], [0.0, 0.0, 3.99], [2.8215, 2.8215, 3.99], [2.8215, 0.0, 1.995], [0.0, 2.8215, 1.995], [2.8215, 0.0, 5.985], [0.0, 2.8215, 5.985]]}, "structure_after_relaxing_A": {"symbols": ["O", "O", "O", "O", "O", "O", "O", "O", "O", "O", "O", "O", "Ta", "Ta", "Ta", "Ta", "K", "K", "K", "K"], "cell": [[5.643, 0.0, 0.0], [0.0, 5.643, 0.0], [0.0, 0.0, 7.979833]], "positions": [[1.410542, 1.410984, 7.979311], [4.232042, 1.410516, 0.000522], [1.410958, 4.232484, 7.979311], [4.232458, 4.232016, 0.000522], [0.000791, -5.2e-05, 1.994958], [2.820709, 2.821448, 1.994958], [1.410542, 1.410984, 3.990439], [4.232042, 1.410516, 3.989395], [1.410958, 4.232484, 3.990439], [4.232458, 4.232016, 3.989395], [5.642209, 5.2e-05, 5.984875], [2.822291, 2.821552, 5.984875], [0.0, -0.0, 0.0], [2.8215, 2.8215, 0.0], [0.0, -0.0, 3.989917], [2.8215, 2.8215, 3.989917], [2.821659, -0.000217, 1.994958], [-0.000159, 2.821283, 1.994958], [2.821341, 0.000217, 5.984875], [0.000159, 2.821717, 5.984875]]}}], "superlattice": {"thicknesses_A": {"Ba₀.₅Sr₀.₅Hf₀.₂₅Sn₀.₇₅O₃": 23.1, "KTaO₃": 25.9}, "atoms_held": [1, 3, 6, 8, 11, 14, 17, 20, 23, 26, 29, 31, 34, 36, 39, 42, 45, 48, 51, 53, 56, 59, 63, 66, 70, 73, 76, 79, 82, 85, 89, 92, 95, 98, 102, 105, 108, 111, 115, 118], "structure_before_relaxing_A": {"symbols": ["O", "O", "O", "O", "O", "O", "O", "O", "O", "O", "O", "O", "O", "O", "O", "O", "O", "O", "O", "O", "O", "O", "O", "O", "O", "O", "O", "O", "O", "O", "O", "O", "O", "Hf", "Hf", "Hf", "Sn", "Sn", "Sn", "Sn", "Sn", "Sn", "Sn", "Sn", "Ba", "Ba", "Ba", "Sr", "Sr", "Sr", "Ba", "Ba", "Sr", "Sr", "Sr", "O", "O", "O", "O", "O", "O", "O", "O", "O", "O", "O", "O", "O", "O", "O", "O", "O", "O", "O", "O", "O", "O", "O", "O", "O", "O", "O", "O", "O", "O", "O", "O", "O", "O", "O", "O", "O", "O", "O", "Ta", "Ta", "Ta", "Ta", "Ta", "Ta", "Ta", "Ta", "Ta", "Ta", "Ta", "Ta", "Ta", "K", "K", "K", "K", "K", "K", "K", "K", "K", "K", "K", "K", "K"], "cell": [[5.643, 0.0, 0.0], [0.0, 5.643, 0.0], [4.1e-05, -0.001182, 49.044596]], "positions": [[1.160921, 1.676649, 49.043472], [1.160895, 1.677402, 8.402563], [1.16091, 1.676972, 16.80625], [4.008036, 1.199921, 8.404371], [4.008051, 1.199491, 16.808058], [1.63502, 4.441467, 49.043912], [1.634994, 4.44222, 8.403003], [1.635009, 4.44179, 16.80669], [4.482135, 3.964738, 8.404811], [4.48215, 3.964308, 16.808498], [0.000977, 2.5e-05, 2.106643], [0.000992, 5.642595, 10.51033], [0.001007, 5.642165, 18.914017], [2.819665, 2.821322, 2.111367], [2.81968, 2.820892, 10.515054], [2.819695, 2.820462, 18.918741], [1.618634, 1.202368, 4.202781], [1.618649, 1.201938, 12.606468], [1.618664, 1.201508, 21.010155], [4.491698, 1.669443, 4.200826], [4.491713, 1.669013, 12.604513], [4.491728, 1.668583, 21.0082], [1.151317, 3.973127, 4.202862], [1.151332, 3.972697, 12.606549], [1.151347, 3.972267, 21.010236], [4.024381, 4.440202, 4.200907], [4.024396, 4.439772, 12.604594], [4.024411, 4.439342, 21.008281], [5.642038, 5.642545, 6.297044], [5.642053, 5.642115, 14.700731], [2.823351, 2.821249, 6.29232], [2.823366, 2.820819, 14.696007], [2.823381, 2.820389, 23.099694], [-0.0, -0.0, -0.0], [1.5e-05, 5.64257, 8.403687], [3e-05, 5.64214, 16.807374], [2.821515, 2.82107, 8.403687], [2.82153, 2.82064, 16.807374], [8e-06, 5.642785, 4.201844], [2.3e-05, 5.642355, 12.605531], [3.8e-05, 5.641925, 21.009218], [2.821508, 2.821285, 4.201844], [2.821523, 2.820855, 12.605531], [2.821538, 2.820425, 21.009218], [2.821565, 5.642906, 2.111787], [2.82158, 5.642476, 10.515474], [2.821595, 5.642046, 18.919161], [0.000432, 2.821443, 2.116645], [0.000447, 2.821013, 10.520332], [0.000462, 2.820583, 18.924019], [2.821451, 5.642665, 6.2919], [2.821466, 5.642235, 14.695587], [5.642583, 2.821127, 6.287042], [5.642598, 2.820697, 14.690729], [5.642613, 2.820267, 23.094416], [1.410583, 1.409801, 25.104575], [1.410583, 1.409802, 33.084408], [1.410583, 1.409801, 41.064241], [4.232083, 1.409333, 25.105619], [4.232083, 1.409333, 33.085452], [4.232083, 1.409333, 41.065285], [4.232042, 1.410516, 0.000522], [1.410999, 4.231302, 25.104575], [1.410999, 4.231302, 33.084408], [1.410999, 4.231302, 41.064241], [4.232499, 4.230834, 25.105619], [4.232499, 4.230834, 33.085452], [4.232499, 4.230834, 41.065285], [4.232458, 4.232016, 0.000522], [0.000832, 5.641766, 27.100055], [0.000832, 5.641766, 35.079888], [0.000832, 5.641766, 43.059721], [2.82075, 2.820266, 27.100055], [2.82075, 2.820266, 35.079888], [2.82075, 2.820266, 43.059721], [1.410583, 1.409801, 29.095536], [1.410583, 1.409801, 37.075369], [1.410583, 1.409801, 45.055202], [4.232083, 1.409333, 29.094492], [4.232083, 1.409333, 37.074325], [4.232083, 1.409333, 45.054158], [1.410999, 4.231302, 29.095536], [1.410999, 4.231302, 37.075369], [1.410999, 4.231302, 45.055202], [4.232499, 4.230834, 29.094492], [4.232499, 4.230834, 37.074325], [4.232499, 4.230834, 45.054158], [5.64225, 5.64187, 23.110139], [5.64225, 5.641869, 31.089972], [5.64225, 5.641869, 39.069805], [5.64225, -0.001131, 47.049638], [2.822332, 2.82037, 31.089972], [2.822332, 2.82037, 39.069805], [2.822332, 2.82037, 47.049638], [4.1e-05, 5.641818, 25.105097], [4.1e-05, 5.641818, 33.08493], [4.1e-05, 5.641818, 41.064763], [2.821541, 2.820317, 25.105097], [2.821541, 2.820317, 33.08493], [2.821541, 2.820317, 41.064763], [2.8215, 2.8215, -0.0], [4.1e-05, 5.641818, 29.095014], [4.1e-05, 5.641818, 37.074847], [4.1e-05, 5.641817, 45.05468], [2.821541, 2.820317, 29.095014], [2.821541, 2.820317, 37.074847], [2.821541, 2.820317, 45.05468], [2.8217, 5.6416, 27.100055], [2.8217, 5.6416, 35.079888], [2.8217, 5.6416, 43.059721], [5.642882, 2.820101, 27.100055], [5.642882, 2.8201, 35.079888], [5.642882, 2.8201, 43.059721], [2.821382, 5.642034, 23.110139], [2.821382, 5.642034, 31.089972], [2.821382, 5.642034, 39.069805], [2.821382, -0.000966, 47.049638], [0.0002, 2.820534, 31.089972], [0.0002, 2.820534, 39.069805], [0.0002, 2.820535, 47.049638]]}, "structure_after_relaxing_A": {"symbols": ["O", "O", "O", "O", "O", "O", "O", "O", "O", "O", "O", "O", "O", "O", "O", "O", "O", "O", "O", "O", "O", "O", "O", "O", "O", "O", "O", "O", "O", "O", "O", "O", "O", "Hf", "Hf", "Hf", "Sn", "Sn", "Sn", "Sn", "Sn", "Sn", "Sn", "Sn", "Ba", "Ba", "Ba", "Sr", "Sr", "Sr", "Ba", "Ba", "Sr", "Sr", "Sr", "O", "O", "O", "O", "O", "O", "O", "O", "O", "O", "O", "O", "O", "O", "O", "O", "O", "O", "O", "O", "O", "O", "O", "O", "O", "O", "O", "O", "O", "O", "O", "O", "O", "O", "O", "O", "O", "O", "O", "Ta", "Ta", "Ta", "Ta", "Ta", "Ta", "Ta", "Ta", "Ta", "Ta", "Ta", "Ta", "Ta", "K", "K", "K", "K", "K", "K", "K", "K", "K", "K", "K", "K", "K"], "cell": [[5.643, 0.0, 0.0], [0.0, 5.643, 0.0], [4.1e-05, -0.001182, 49.044596]], "positions": [[1.345154, 1.540926, 49.197618], [1.160895, 1.677402, 8.402563], [1.155273, 1.682641, 16.807002], [4.008036, 1.199921, 8.404371], [4.000298, 1.191777, 16.818767], [1.52119, 4.276832, 49.161072], [1.634994, 4.44222, 8.403003], [1.642764, 4.44949, 16.817827], [4.482135, 3.964738, 8.404811], [4.487853, 3.958652, 16.808617], [0.000572, -0.000203, 2.135975], [0.000992, 5.642595, 10.51033], [0.000524, 5.642253, 18.919451], [2.820679, 2.821399, 2.097685], [2.81968, 2.820892, 10.515054], [2.82068, 2.820456, 18.923846], [1.616461, 1.208162, 4.210704], [1.618649, 1.201938, 12.606468], [1.568321, 1.252057, 21.030801], [4.48726, 1.66908, 4.203216], [4.491713, 1.669013, 12.604513], [4.473858, 1.650991, 21.011125], [1.155609, 3.9734, 4.203756], [1.151332, 3.972697, 12.606549], [1.169204, 3.989978, 21.011685], [4.02608, 4.434541, 4.208825], [4.024396, 4.439772, 12.604594], [4.074825, 4.38889, 21.029951], [5.642234, 5.642254, 6.297949], [5.642053, 5.642115, 14.700731], [2.822961, 2.821518, 6.296036], [2.823366, 2.820819, 14.696007], [2.821929, 2.820514, 23.131379], [0.000104, -0.000109, 0.02836], [1.5e-05, 5.64257, 8.403687], [-1e-06, 5.642106, 16.813384], [2.821515, 2.82107, 8.403687], [2.821575, 2.820643, 16.812441], [-0.000157, 5.642667, 4.210119], [2.3e-05, 5.642355, 12.605531], [8.6e-05, 5.641997, 21.012716], [2.821476, 2.821129, 4.207972], [2.821523, 2.820855, 12.605531], [2.821522, 2.820482, 21.010803], [2.821389, 5.643109, 2.119042], [2.82158, 5.642476, 10.515474], [2.821583, 5.641992, 18.957536], [-0.000141, 2.822358, 2.128965], [0.000447, 2.821013, 10.520332], [0.000166, 2.820478, 18.932438], [2.821436, 5.642503, 6.296581], [2.821466, 5.642235, 14.695587], [5.642965, 2.820989, 6.291841], [5.642598, 2.820697, 14.690729], [5.64305, 2.820333, 22.983397], [1.381897, 1.4386, 25.069562], [1.410583, 1.409802, 33.084408], [1.412494, 1.411544, 41.062679], [4.240553, 1.417929, 25.074359], [4.232083, 1.409333, 33.085452], [4.230681, 1.411498, 41.063238], [4.122317, 1.365215, 0.117356], [1.402545, 4.222897, 25.074049], [1.410999, 4.231302, 33.084408], [1.412608, 4.22969, 41.062655], [4.261211, 4.202273, 25.069949], [4.232499, 4.230834, 33.085452], [4.230698, 4.229614, 41.063377], [4.298491, 4.101008, 0.153233], [0.000221, 5.641914, 27.088526], [0.000832, 5.641766, 35.079888], [0.00042, 5.642297, 43.048777], [2.821398, 2.820396, 27.088525], [2.82075, 2.820266, 35.079888], [2.82129, 2.820322, 43.063719], [1.411414, 1.408985, 29.086032], [1.410583, 1.409801, 37.075369], [1.41643, 1.412122, 45.054161], [4.232112, 1.409413, 29.085978], [4.232083, 1.409333, 37.074325], [4.2296, 1.414732, 45.052614], [1.410983, 4.231329, 29.086283], [1.410999, 4.231302, 37.075369], [1.413462, 4.226098, 45.053007], [4.231683, 4.231764, 29.085723], [4.232499, 4.230834, 37.074325], [4.227048, 4.228832, 45.053772], [5.642765, 5.641955, 23.131897], [5.642667, 5.641846, 31.084509], [5.64225, 5.641869, 39.069805], [5.642999, -0.000382, 47.01046], [2.821924, 2.820346, 31.08462], [2.822332, 2.82037, 39.069805], [2.822006, 2.820253, 47.081709], [7e-06, 5.641873, 25.080364], [4.1e-05, 5.641818, 33.08493], [-0.000269, 5.64161, 41.07302], [2.821546, 2.820381, 25.079635], [2.821541, 2.820317, 33.08493], [2.821328, 2.820089, 41.057082], [2.821565, 2.821206, 0.005583], [1.8e-05, 5.641875, 29.087852], [4.1e-05, 5.641818, 37.074847], [-0.000663, 5.640804, 45.070111], [2.821556, 2.820373, 29.087487], [2.821541, 2.820317, 37.074847], [2.820867, 2.818945, 45.037681], [2.821531, 5.641884, 27.091598], [2.8217, 5.6416, 35.079888], [2.821297, 5.641517, 43.056764], [5.643053, 2.820381, 27.103833], [5.642882, 2.8201, 35.079888], [5.642758, 2.819908, 43.057306], [2.821537, 5.641873, 23.045258], [2.821525, 5.641845, 31.087358], [2.821382, 5.642034, 39.069805], [2.821604, -0.001749, 47.045653], [5.9e-05, 2.820346, 31.087652], [0.0002, 2.820534, 39.069805], [-3e-06, 2.82083, 47.054827]]}}, "run_times": ["r²SCAN relaxation of a strained layer in the DFT code, 4 runs (20 atoms): 20 to 106 s each on 16 vCPUs (AMD EPYC, Intel Xeon).", "r²SCAN bands and permittivity of a strained layer in the DFT code, 2 runs (20 atoms): 50 to 190 s each on 16 vCPUs (AMD EPYC, Intel Xeon).", "r²SCAN, HSE06, dielectric-dependent hybrid and spin–orbit levels of a strained layer in the DFT code, 2 runs (20 atoms): 105 to 326 s each on 16 vCPUs (AMD EPYC, Intel Xeon).", "r²SCAN relaxation of the superlattice (120 atoms): 284 s on 16 vCPUs (Intel Xeon)."]}